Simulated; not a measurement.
{"formula": "K2Ru3O8", "space_group": "C2/m", "property": "relaxed structure and formation energy", "method": {"name": "r²SCAN", "program": "dft", "known_error": "On oxides and halides in our tests, it missed measured formation enthalpies by 0.07 eV per atom and volumes by 1% on average. Its competing phases and elements may have used any of our builds. Put on one zero, their energies agreed within 0.13 meV per atom in nine of ten, but about one magnetic run in fifty ended in another state."}, "notes": ["A learned potential took the relaxation's first steps, and DFT finished it. No distortion of lower symmetry was looked for, except any that an order of spins or orbitals brings, so the crystal may be unstable against one.", "The hull is built from a list of measured and predicted phases of these elements, in the same method. Most of those were relaxed by a learned potential and then loosely by DFT, which in a few left the potential's cell as it was.", "In our tests the cohesive energies of 22 transition metals missed by 0.4 eV per atom on average, and a compound carries its elements' errors in proportion.", "A label such as Ru1 counts that element's sites, in the structure's order.", "The formation energy is relative to bcc K, hcp Ru and O₂ molecules.", "Our list of phases has no other structure of this formula, so none was compared.", "Its gap is called direct or indirect in the zone of the magnetic cell, which is twice as large as the crystal's primitive cell and folds its bands.", "The calculation leaves out spin–orbit coupling, which is strong on Ru, and can change or remove the moments, and with them the order and any gap.", "r²SCAN can choose the wrong magnetic order, or give one to a crystal that really has none."], "caution": "Some of these results are doubtful; see the notes after them.", "structure": {"cell": {"a": 12.583, "b": 6.249, "c": 5.175, "beta": 108.93}, "sites": [["K", "4i", 0.2726, 0, 0.8302], ["Ru", "2a", 0, 0, 0], ["Ru", "4h", 0, 0.2641, 0.5], ["O", "4i", 0.0804, 0, 0.3966], ["O", "4i", 0.4047, 0, 0.5203], ["O", "8j", 0.0837, 0.2167, 0.8799]], "relaxed_in": "r²SCAN", "before_relaxation": {"source": "a calculated one from the Alexandria database", "space_group": "C2/m", "cell": {"a": 12.562, "b": 6.35, "c": 5.346, "beta": 109.6}, "sites": [["K", "4i", 0.2776, 0, 0.8227], ["Ru", "2a", 0, 0, 0], ["Ru", "4h", 0, 0.2607, 0.5], ["O", "4i", 0.0838, 0, 0.3939], ["O", "4i", 0.4035, 0, 0.4994], ["O", "8j", 0.0814, 0.2117, 0.8679]]}}, "values": {"formation_energy_eV_per_atom": -1.324, "energy_above_hull_meV_per_atom": 52, "cohesive_energy_eV_per_atom": 4.66, "band_gap_eV": 0.24, "gap_is_direct": false, "least_direct_gap_eV": 0.31, "density_g_per_cm3": 4.4, "volume_Å3_per_atom": 14.8, "magnetic_order": "antiferromagnetic", "kind_of_order_is_decided_in_this_method": true, "net_moment_μB_per_formula_unit": 0.0, "dimensions_of_bonding": 3, "is_polar": false, "nearest_neighbours_Å": {"Ru–O": 1.92, "K–O": 2.63}, "neighbours": {"K": "6 O at 2.63 to 2.82 Å [distorted KO₆ trigonal prism; 1 more O at 3.42 Å]", "Ru1": "6 O (4 at 1.94 and 2 at 1.97 Å) [RuO₆ octahedron, angles 79 to 101°]", "Ru2": "6 O (2 at 1.92, 2 at 1.93 and 2 at 2.09 Å) [RuO₆ octahedron, angles 76 to 103°]", "O1": "3 Ru (1 at 1.97 and 2 at 2.09 Å) and 1 K at 2.71 Å", "O2": "2 Ru at 1.92 Å (100° apart) and 1 K at 2.66 Å", "O3": "2 Ru at 1.93 and 1.94 Å (105° apart) and 2 K at 2.63 and 2.82 Å"}, "shortest_distances_of_other_pairs_Å": {"Ru–Ru": 2.95, "K–Ru": 3.69, "K–K": 3.72}, "lowest_mixture_of_other_formulas": [{"formula": "KRuO3", "space_group": "P6_3/mmc", "share_of_atoms": 0.769, "formation_energy_eV_per_atom": -1.431, "structure_is_from": "our own calculations"}, {"formula": "RuO2", "space_group": "P4_2/mnm", "share_of_atoms": 0.231, "formation_energy_eV_per_atom": -1.193, "structure_is_from": "the Materials Project"}], "energy_above_that_mixture_meV_per_atom": 52}, "notes_on_the_results": {"notes": ["Through its 6 O, each Ru shares edges with 4 Ru. That count leaves out K.", "The relaxed crystal is itself among the listed phases, one from Alexandria.", "Without a U, the gap in r²SCAN of a compound with moments on an open d shell can be several times too narrow."]}, "run_times": {"relaxation_and_ground_state": ["The learned potential PET-MAD, first guess at the structure, which DFT may not use (13 atoms): 11 s on 4 vCPUs (AMD EPYC).", "r²SCAN single point, 2 runs (13 atoms): 21 s (48 k-points, spin-polarised) and 24 s (147 k-points, light settings) on 4 vCPUs (Intel Xeon).", "r²SCAN single point, 19 runs (spin-polarised): from 6 s (13 atoms, 147 k-points, light settings) to 53 s (26 atoms, 105 k-points) on 16 vCPUs, summing to 6.4 min.", "r²SCAN relaxation (13 atoms, 192 k-points, spin-polarised, 7 steps): 6.0 min on 16 vCPUs (Intel Xeon).", "r²SCAN relaxation, 5 runs: from 16 s (13 atoms, 192 k-points, 8 steps) to 3.2 min (26 atoms, 105 k-points, spin-polarised, 12 steps) on 16 vCPUs (Intel Xeon), summing to 6.8 min.", "r²SCAN single point with band energies, 3 runs (26 atoms, 105 k-points, spin-polarised): from 42 s (bands at 15 k-points) to 2.0 min (bands at 51 k-points) on 16 vCPUs (Intel Xeon), summing to 4.5 min.", "Together these used 6.4 vCPU-hours."]}}